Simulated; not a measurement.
{"formula": "NaMoH2F8", "space_group": "Cccm", "property": "band gap", "method": {"name": "HSE06, without phonons or spin–orbit coupling", "program": "dft", "known_error": "In our one test on a magnet of a 4d or 5d metal HSE06's gap was about 2 eV wider than the measured one, and in 44 magnetic insulators of 3d metals it missed by 0.7 eV on average."}, "notes": ["An atomic sphere holds only a third to three quarters of a 4d or 5d ion's spin.", "Coordinates of k are in the reciprocal axes of the conventional cell.", "The remaining notes are on the crystal's structure and ground state.", "The gap in r²SCAN+U may be too narrow, but a U on Mo or W can also open a gap in a crystal that is really a metal.", "r²SCAN+U can choose the wrong magnetic order, or give one to a crystal that really has none.", "A U can give moments to a compound with one d electron that really has none, as it does the metal SrVO₃, and VO₂, whose ions really pair."], "caution": "The crystal's structure or ground state is in some doubt; see the notes after the results.", "values": {"band_gap_eV": 2.31, "gap_type": "direct", "valence_top_at": "zone-boundary point k = (0.5, 0.5, 0.5)", "conduction_bottom_at": "zone-boundary point k = (0.5, 0.5, 0.5)", "least_direct_gap_eV": 2.31, "sizes_of_the_largest_moments_within_atomic_spheres_μB": {"Mo": 0.52}}, "structure": {"cell": {"a": 6.306, "b": 12.467, "c": 7.968}, "sites": [["Na", "4a", 0, 0, 0.25], ["Mo", "4e", 0.25, 0.25, 0], ["H", "8l", 0.2157, 0.6189, 0], ["F", "8l", 0.045, 0.7117, 0], ["F", "8l", 0.1872, 0.9397, 0], ["F", "16m", 0.2064, 0.1487, 0.1704]], "relaxed_in": "r²SCAN+U (U = 2.7 eV on Mo)", "starting_structure": "a calculated one from the Open Quantum Materials Database"}, "ground_state": {"method": "r²SCAN+U", "program": "dft", "energy_above_hull_meV_per_atom": 0, "band_gap_eV": 1.79, "magnetic_order": "antiferromagnetic", "kind_of_order_is_decided_in_this_method": false}, "notes_on_the_results": {"notes": ["The valence bands are as high at the zone-boundary point k = (0.5, 0.5, 0), to within 0.01 eV.", "The remaining notes are on the crystal's structure and ground state.", "The magnetic order is undecided, since the lowest states are too close to rank with confidence.", "The gap depends on the order: in r²SCAN+U and on the same k-points, another state, with a net moment of 1.0 μB per formula unit, has a gap that is 0.08 eV narrower."]}, "run_times": {"this_property": ["HSE06 single point (24 atoms, 32 k-points, spin-polarised): 47 s on 16 vCPUs (Intel Xeon)."]}}